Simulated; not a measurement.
{"formula": "Ge", "crystal": "Ge", "space_group": "Fd-3m", "property": "how much a point defect lowers the lattice thermal conductivity", "of": {"defect": "Fe on Ge's site", "site": "8a (0.125, 0.125, 0.125)", "charge": 0, "unpaired_electrons": 4, "masses_amu": {"Fe": 55.8, "Ge": 72.6}, "1e20_per_cm3_as_percent_of_the_atoms": 0.23}, "method": {"programs": "VASP 6.6.1, with our own scripts for the relaxations and force constants", "steps": ["The defect's spin and starting structure were taken from a separate search of ours in VASP, among several structures.", "The aim was to relax it in r²SCAN in supercells of 64 and 216 sites, and in HSE06 and PBEsol in 64, and to take its force constants from moving the nearby atoms by ±0.02 Å, for its scattering of phonons. The runs have a cutoff of 420 eV and one k-point, away from Γ, but for r²SCAN's relaxation in the small supercell, which has 4 symmetric ones."], "sites_in_the_supercells": {"small": 64, "large": 216}}, "no_result": "Relaxed in r²SCAN, in the small supercell with 4 symmetric k-points, its highest filled level lies only 0.03 eV below the lowest empty one of that spin. Its vibrations would then mix those levels, which force constants don't describe.", "structure": {"host": {"cell_in_Å": {"r²SCAN": {"a": 5.68}, "HSE06": {"a": 5.675}, "PBEsol": {"a": 5.701}}, "sites_in_r²SCAN": [["Ge", "8a", 0.125, 0.125, 0.125]], "origin_choice": 2, "starting_structure": "a measured one from the Crystallography Open Database"}}, "run_times": ["r²SCAN relaxation in VASP (64 atoms): 868 s on 32 vCPUs (AMD EPYC)."]}